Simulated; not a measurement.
{"material": "amorphous Ga₀.₈Al₀.₂O₀.₉₁N₀.₃₉ on 4H-SiC", "family": "amorphous insulators on GaN and silicon carbide", "design": {"channel": "4H-SiC", "host": "Ga", "guest": "Al", "share": 0.2, "nitrogen": 0.3}, "what": "one periodic stack of amorphous Ga₀.₈Al₀.₂O₀.₉₁N₀.₃₉ and 4H-SiC(0001), with two interfaces", "formula": "Al11Ga44C120H24N25O57Si120", "method": "Quenched from the melt with the learned potential PET-MAD, and partly relaxed in r²SCAN with the channel's inner planes held. The barriers use this stack's line-up, HSE06 edges for the channel, and dielectric-dependent PBE0 edges for the vibrating glass. The channel is two mirrored halves, whose backs are capped with hydrogen and face each other across a gap.", "check_against_measurements": {"summary": "Barriers for holes were compared with 18 photoemission values from three groups, mostly of simple oxides on GaN. A change of insulator within one group's values was 0.63 eV off, against 1.03 eV for predicting no change, but among the metal oxides alone it was hardly better than predicting no change. Barriers for electrons failed the same check (1.6 eV off, no better than no change), and oxynitrides, the interface's own dipole and the other properties are unchecked.", "properties": {"barrier for holes": {"bar": "missed, with an error in a change of 0.63 eV, where 0.5 was allowed and predicting no change gives 1.03", "least_change_taken_as_resolved": "0.65 eV"}}, "failed": {"barrier for electrons": "an error in a change of 1.63 eV, against a bar of 0.50 and 1.60 for predicting no change"}}, "known_limit": "Against 12 measured cases on GaN and SiC, ten of this method's conduction edges were within about 0.8 eV, as often high as low. MgO's was about 3 eV too low, and that of an oxide of Al and Ti 1.5 eV too high. So a change in the barrier for electrons between insulators was no better than predicting none.", "caveats": ["By our own rule, a cell is partly crystallised if its cations' strongest Bragg peak is over half a perfect crystal's. Glassy ones have 0.15 to 0.4 of it, and some lie between.", "The hybrid's gaps of these glasses can miss those of real films by about 2 eV either way. Silica's is 9.9 eV against a measured 8.9 (Afanas'ev and Stesmans, 2000), and MgO's barriers on GaN are 2.3 eV for holes and 0.1 for electrons, against a measured 1.2 and 2.8 (Supardan and colleagues, 2019)."], "quench_ps": 13.8, "partly_crystallised": false, "strongest_bragg_peak_of_the_cations": 0.208, "barriers_ev": {"electrons": -0.73, "holes": 1.502}, "r2scan_gap_at_one_k_point_ev": 1.423, "largest_force_left_ev_angstrom": 0.094, "structure_from_learned_potential": {"lattice_angstrom": [[9.228, 5.328, 0.0], [-9.228, 5.328, 0.0], [0.0, 0.0, 47.691]], "sites_fractional": [["Si", 0.0013, 0.5017, 0.5735], ["Si", 0.1642, 0.8337, 0.5747], ["Si", 0.9973, 0.0041, 0.5756], ["Si", 0.1668, 0.3357, 0.5745], ["Si", 0.3291, 0.6667, 0.5735], ["Si", 0.3312, 0.1671, 0.5757], ["Si", 0.4983, 0.5029, 0.5751], ["Si", 0.6656, 0.8353, 0.5729], ["Si", 0.4998, 0.004, 0.5729], ["Si", 0.6664, 0.3372, 0.576], ["Si", 0.8292, 0.6677, 0.5769], ["Si", 0.8371, 0.1714, 0.5736], ["C", 0.1647, 0.6686, 0.5608], ["C", 0.3313, 0.0003, 0.5613], ["C", 0.1655, 0.1677, 0.5619], ["C", 0.3328, 0.5022, 0.5609], ["C", 0.498, 0.835, 0.5612], ["C", 0.4994, 0.335, 0.5625], ["C", 0.6654, 0.6681, 0.5614], ["C", 0.8323, 0.0025, 0.5611], ["C", 0.6679, 0.1711, 0.5617], ["C", 0.8328, 0.5025, 0.5627], ["C", 0.9973, 0.8349, 0.5627], ["C", 0.0013, 0.3365, 0.5605], ["Si", 0.1661, 0.6669, 0.5214], ["Si", 0.3325, 0.0, 0.5218], ["Si", 0.1666, 0.1666, 0.5222], ["Si", 0.3333, 0.5001, 0.5217], ["Si", 0.4995, 0.8333, 0.5214], ["Si", 0.4999, 0.3335, 0.5225], ["Si", 0.6666, 0.6666, 0.5219], ["Si", 0.8337, 0.0005, 0.5216], ["Si", 0.6669, 0.168, 0.5218], ["Si", 0.8328, 0.5005, 0.5224], ["Si", 0.9993, 0.8336, 0.5226], ["Si", 0.0004, 0.3339, 0.5214], ["C", 0.1667, 0.5, 0.5087], ["C", 0.3333, 0.8333, 0.5087], ["C", 0.1667, 1.0, 0.5087], ["C", 0.3333, 0.3333, 0.5087], ["C", 0.5, 0.6667, 0.5087], ["C", 0.5, 0.1667, 0.5087], ["C", 0.6667, 0.5, 0.5087], ["C", 0.8333, 0.8333, 0.5087], ["C", 0.6667, 1.0, 0.5087], ["C", 0.8333, 0.3333, 0.5087], ["C", 0.0, 0.6667, 0.5087], ["C", 0.0, 0.1667, 0.5087], ["Si", 0.1667, 0.5, 0.469], ["Si", 0.3333, 0.8333, 0.469], ["Si", 0.1667, 1.0, 0.469], ["Si", 0.3333, 0.3333, 0.469], ["Si", 0.5, 0.6667, 0.469], ["Si", 0.5, 0.1667, 0.469], ["Si", 0.6667, 0.5, 0.469], ["Si", 0.8333, 0.8333, 0.469], ["Si", 0.6667, 1.0, 0.469], ["Si", 0.8333, 0.3333, 0.469], ["Si", 0.0, 0.6667, 0.469], ["Si", 0.0, 0.1667, 0.469], ["C", 0.1667, 0.6667, 0.4558], ["C", 0.3333, 0.0, 0.4558], ["C", 0.1667, 0.1667, 0.4558], ["C", 0.3333, 0.5, 0.4558], ["C", 0.5, 0.8333, 0.4558], ["C", 0.5, 0.3333, 0.4558], ["C", 0.6667, 0.6667, 0.4558], ["C", 0.8333, 0.0, 0.4558], ["C", 0.6667, 0.1667, 0.4558], ["C", 0.8333, 0.5, 0.4558], ["C", 0.0, 0.8333, 0.4558], ["C", 0.0, 0.3333, 0.4558], ["Si", 0.1667, 0.6667, 0.4162], ["Si", 0.3333, 0.0, 0.4162], ["Si", 0.1667, 0.1667, 0.4162], ["Si", 0.3333, 0.5, 0.4162], ["Si", 0.5, 0.8333, 0.4162], ["Si", 0.5, 0.3333, 0.4162], ["Si", 0.6667, 0.6667, 0.4162], ["Si", 0.8333, 0.0, 0.4162], ["Si", 0.6667, 0.1667, 0.4162], ["Si", 0.8333, 0.5, 0.4162], ["Si", 0.0, 0.8333, 0.4162], ["Si", 0.0, 0.3333, 0.4162], ["C", 1.0, 0.5, 0.4031], ["C", 0.1667, 0.8333, 0.4031], ["C", 0.0, 0.0, 0.4031], ["C", 0.1667, 0.3333, 0.4031], ["C", 0.3333, 0.6667, 0.4031], ["C", 0.3333, 0.1667, 0.4031], ["C", 0.5, 0.5, 0.4031], ["C", 0.6667, 0.8333, 0.4031], ["C", 0.5, 1.0, 0.4031], ["C", 0.6667, 0.3333, 0.4031], ["C", 0.8333, 0.6667, 0.4031], ["C", 0.8333, 0.1667, 0.4031], ["Si", 1.0, 0.5, 0.3634], ["Si", 0.1667, 0.8333, 0.3634], ["Si", 0.0, 0.0, 0.3634], ["Si", 0.1667, 0.3333, 0.3634], ["Si", 0.3333, 0.6667, 0.3634], ["Si", 0.3333, 0.1667, 0.3634], ["Si", 0.5, 0.5, 0.3634], ["Si", 0.6667, 0.8333, 0.3634], ["Si", 0.5, 1.0, 0.3634], ["Si", 0.6667, 0.3333, 0.3634], ["Si", 0.8333, 0.6667, 0.3634], ["Si", 0.8333, 0.1667, 0.3634], ["C", 0.1667, 0.6667, 0.3502], ["C", 0.3333, 0.0, 0.3502], ["C", 0.1667, 0.1667, 0.3502], ["C", 0.3333, 0.5, 0.3502], ["C", 0.5, 0.8333, 0.3502], ["C", 0.5, 0.3333, 0.3502], ["C", 0.6667, 0.6667, 0.3502], ["C", 0.8333, 0.0, 0.3502], ["C", 0.6667, 0.1667, 0.3502], ["C", 0.8333, 0.5, 0.3502], ["C", 0.0, 0.8333, 0.3502], ["C", 0.0, 0.3333, 0.3502], ["H", 0.1667, 0.6667, 0.3278], ["H", 0.3333, 0.0, 0.3278], ["H", 0.1667, 0.1667, 0.3278], ["H", 0.3333, 0.5, 0.3278], ["H", 0.5, 0.8333, 0.3278], ["H", 0.5, 0.3333, 0.3278], ["H", 0.6667, 0.6667, 0.3278], ["H", 0.8333, 0.0, 0.3278], ["H", 0.6667, 0.1667, 0.3278], ["H", 0.8333, 0.5, 0.3278], ["H", 0.0, 0.8333, 0.3278], ["H", 0.0, 0.3333, 0.3278], ["Si", 0.0028, 0.5026, 0.0001], ["Si", 0.1698, 0.8397, 0.9999], ["Si", 0.9997, 0.0073, 0.9977], ["Si", 0.1697, 0.3344, 0.9999], ["Si", 0.3332, 0.6673, 0.0007], ["Si", 0.3351, 0.1694, 0.9995], ["Si", 0.5021, 0.5023, 0.001], ["Si", 0.6638, 0.8317, 0.9983], ["Si", 0.5026, 0.002, 0.0012], ["Si", 0.6701, 0.3387, 0.9993], ["Si", 0.837, 0.6726, 0.9979], ["Si", 0.8309, 0.1696, 0.9991], ["C", 0.1693, 0.6716, 0.0131], ["C", 0.336, 0.0033, 0.0132], ["C", 0.1681, 0.1676, 0.0129], ["C", 0.3355, 0.5022, 0.0136], ["C", 0.5, 0.834, 0.0132], ["C", 0.502, 0.336, 0.013], ["C", 0.6689, 0.6691, 0.0126], ["C", 0.8304, 0.0015, 0.0116], ["C", 0.6676, 0.1708, 0.013], ["C", 0.8351, 0.5043, 0.0126], ["C", 0.0019, 0.8397, 0.0119], ["C", 0.0, 0.3331, 0.0132], ["Si", 0.1671, 0.6676, 0.0528], ["Si", 0.3334, 0.0005, 0.0528], ["Si", 0.1665, 0.1664, 0.0524], ["Si", 0.3336, 0.5002, 0.053], ["Si", 0.5001, 0.8332, 0.0528], ["Si", 0.5005, 0.3339, 0.0527], ["Si", 0.6675, 0.6673, 0.0524], ["Si", 0.8329, 0.0002, 0.052], ["Si", 0.6675, 0.1679, 0.0528], ["Si", 0.8334, 0.5009, 0.0523], ["Si", 0.0001, 0.8346, 0.052], ["Si", 0.9996, 0.3327, 0.0526], ["C", 0.1667, 0.5, 0.0659], ["C", 0.3333, 0.8333, 0.0659], ["C", 0.1667, 1.0, 0.0659], ["C", 0.3333, 0.3333, 0.0659], ["C", 0.5, 0.6667, 0.0659], ["C", 0.5, 0.1667, 0.0659], ["C", 0.6667, 0.5, 0.0659], ["C", 0.8333, 0.8333, 0.0659], ["C", 0.6667, 1.0, 0.0659], ["C", 0.8333, 0.3333, 0.0659], ["C", 0.0, 0.6667, 0.0659], ["C", 0.0, 0.1667, 0.0659], ["Si", 0.1667, 0.5, 0.1056], ["Si", 0.3333, 0.8333, 0.1056], ["Si", 0.1667, 1.0, 0.1056], ["Si", 0.3333, 0.3333, 0.1056], ["Si", 0.5, 0.6667, 0.1056], ["Si", 0.5, 0.1667, 0.1056], ["Si", 0.6667, 0.5, 0.1056], ["Si", 0.8333, 0.8333, 0.1056], ["Si", 0.6667, 1.0, 0.1056], ["Si", 0.8333, 0.3333, 0.1056], ["Si", 0.0, 0.6667, 0.1056], ["Si", 0.0, 0.1667, 0.1056], ["C", 0.1667, 0.6667, 0.1188], ["C", 0.3333, 0.0, 0.1188], ["C", 0.1667, 0.1667, 0.1188], ["C", 0.3333, 0.5, 0.1188], ["C", 0.5, 0.8333, 0.1188], ["C", 0.5, 0.3333, 0.1188], ["C", 0.6667, 0.6667, 0.1188], ["C", 0.8333, 0.0, 0.1188], ["C", 0.6667, 0.1667, 0.1188], ["C", 0.8333, 0.5, 0.1188], ["C", 0.0, 0.8333, 0.1188], ["C", 0.0, 0.3333, 0.1188], ["Si", 0.1667, 0.6667, 0.1584], ["Si", 0.3333, 0.0, 0.1584], ["Si", 0.1667, 0.1667, 0.1584], ["Si", 0.3333, 0.5, 0.1584], ["Si", 0.5, 0.8333, 0.1584], ["Si", 0.5, 0.3333, 0.1584], ["Si", 0.6667, 0.6667, 0.1584], ["Si", 0.8333, 0.0, 0.1584], ["Si", 0.6667, 0.1667, 0.1584], ["Si", 0.8333, 0.5, 0.1584], ["Si", 0.0, 0.8333, 0.1584], ["Si", 0.0, 0.3333, 0.1584], ["C", 1.0, 0.5, 0.1715], ["C", 0.1667, 0.8333, 0.1715], ["C", 0.0, 0.0, 0.1715], ["C", 0.1667, 0.3333, 0.1715], ["C", 0.3333, 0.6667, 0.1715], ["C", 0.3333, 0.1667, 0.1715], ["C", 0.5, 0.5, 0.1715], ["C", 0.6667, 0.8333, 0.1715], ["C", 0.5, 1.0, 0.1715], ["C", 0.6667, 0.3333, 0.1715], ["C", 0.8333, 0.6667, 0.1715], ["C", 0.8333, 0.1667, 0.1715], ["Si", 1.0, 0.5, 0.2112], ["Si", 0.1667, 0.8333, 0.2112], ["Si", 0.0, 0.0, 0.2112], ["Si", 0.1667, 0.3333, 0.2112], ["Si", 0.3333, 0.6667, 0.2112], ["Si", 0.3333, 0.1667, 0.2112], ["Si", 0.5, 0.5, 0.2112], ["Si", 0.6667, 0.8333, 0.2112], ["Si", 0.5, 1.0, 0.2112], ["Si", 0.6667, 0.3333, 0.2112], ["Si", 0.8333, 0.6667, 0.2112], ["Si", 0.8333, 0.1667, 0.2112], ["C", 0.1667, 0.6667, 0.2244], ["C", 0.3333, 0.0, 0.2244], ["C", 0.1667, 0.1667, 0.2244], ["C", 0.3333, 0.5, 0.2244], ["C", 0.5, 0.8333, 0.2244], ["C", 0.5, 0.3333, 0.2244], ["C", 0.6667, 0.6667, 0.2244], ["C", 0.8333, 0.0, 0.2244], ["C", 0.6667, 0.1667, 0.2244], ["C", 0.8333, 0.5, 0.2244], ["C", 0.0, 0.8333, 0.2244], ["C", 0.0, 0.3333, 0.2244], ["H", 0.1667, 0.6667, 0.2468], ["H", 0.3333, 0.0, 0.2468], ["H", 0.1667, 0.1667, 0.2468], ["H", 0.3333, 0.5, 0.2468], ["H", 0.5, 0.8333, 0.2468], ["H", 0.5, 0.3333, 0.2468], ["H", 0.6667, 0.6667, 0.2468], ["H", 0.8333, 0.0, 0.2468], ["H", 0.6667, 0.1667, 0.2468], ["H", 0.8333, 0.5, 0.2468], ["H", 0.0, 0.8333, 0.2468], ["H", 0.0, 0.3333, 0.2468], ["O", 0.4993, 0.8201, 0.8629], ["O", 0.2416, 0.8587, 0.7645], ["N", 0.3394, 0.2646, 0.6984], ["N", 0.1127, 0.6062, 0.8079], ["Ga", 0.3838, 0.1029, 0.8417], ["N", 0.7944, 0.4569, 0.763], ["Ga", 0.9118, 0.1189, 0.64], ["N", 0.0092, 0.5083, 0.965], ["O", 0.1717, 0.6119, 0.8776], ["O", 0.4878, 0.8259, 0.6597], ["Al", 0.5009, 0.8901, 0.8269], ["Ga", 0.4157, 0.5662, 0.7329], ["N", 0.2549, 0.1637, 0.7676], ["N", 0.6696, 0.335, 0.6132], ["Ga", 0.857, 0.5188, 0.9488], ["Ga", 0.3151, 0.0874, 0.6839], ["Ga", 0.6068, 0.8014, 0.7818], ["Ga", 0.5692, 0.6997, 0.8474], ["Ga", 0.3451, 0.9422, 0.9422], ["N", 0.3223, 0.6695, 0.6104], ["O", 0.7989, 0.2047, 0.6554], ["O", 0.4878, 0.0979, 0.9232], ["Al", 0.8798, 0.0131, 0.8445], ["O", 0.5472, 0.4942, 0.7363], ["N", 0.4348, 0.614, 0.9128], ["Al", 0.155, 0.6681, 0.6269], ["N", 0.6441, 0.9722, 0.8007], ["Ga", 0.826, 0.0473, 0.7302], ["O", 0.7366, 0.2588, 0.9104], ["O", 0.0733, 0.2006, 0.6632], ["Ga", 0.5386, 0.2163, 0.8928], ["O", 0.4998, 0.4987, 0.965], ["Al", 0.1033, 0.7158, 0.8995], ["O", 0.3401, 0.7832, 0.7135], ["N", 0.1415, 0.9656, 0.6656], ["O", 0.0734, 0.8661, 0.9123], ["O", 0.6027, 0.4949, 0.6679], ["Ga", 0.3279, 0.4969, 0.6252], ["O", 0.2778, 0.1674, 0.8221], ["N", 0.8481, 0.679, 0.9618], ["N", 0.9864, 0.0051, 0.6119], ["Ga", 0.1821, 0.8071, 0.8014], ["Ga", 0.3495, 0.0604, 0.7562], ["O", 0.4509, 0.7026, 0.8166], ["O", 0.1601, 0.8206, 0.6096], ["Ga", 0.0054, 0.1859, 0.9474], ["O", 0.1714, 0.3454, 0.6084], ["O", 0.7651, 0.8198, 0.8381], ["N", 0.8613, 0.2112, 0.7539], ["O", 0.5125, 0.0069, 0.9664], ["Al", 0.1152, 0.9502, 0.8779], ["Ga", 0.1848, 0.8043, 0.7257], ["Ga", 0.3613, 0.7113, 0.8913], ["O", 0.8166, 0.1673, 0.9634], ["O", 0.4137, 0.6621, 0.7651], ["O", 0.0215, 0.0227, 0.8629], ["N", 0.6691, 0.3416, 0.9619], ["Ga", 0.1574, 0.0181, 0.6287], ["Ga", 0.147, 0.4778, 0.9487], ["O", 0.0127, 0.5068, 0.6088], ["O", 0.1804, 0.8629, 0.965], ["O", 0.2298, 0.3913, 0.7957], ["O", 0.1743, 0.6608, 0.6636], ["Ga", 0.6733, 0.1777, 0.6843], ["Ga", 0.5219, 0.9236, 0.7311], ["Al", 0.6602, 0.1735, 0.9446], ["Ga", 0.8491, 0.7385, 0.8155], ["Al", 0.8205, 0.1329, 0.7924], ["O", 0.4902, 0.5074, 0.6093], ["N", 0.8376, 0.5621, 0.8264], ["O", 0.5056, 0.3569, 0.9127], ["Al", 0.9185, 0.3816, 0.9007], ["O", 0.6618, 0.8429, 0.6079], ["N", 0.0055, 0.0712, 0.7194], ["N", 0.671, 0.0221, 0.7034], ["O", 0.6627, 0.8779, 0.7455], ["O", 0.6544, 0.3022, 0.7095], ["Al", 0.3455, 0.6858, 0.6806], ["N", 0.8202, 0.9209, 0.6614], ["O", 0.4972, 0.6813, 0.7003], ["O", 0.8342, 0.2876, 0.8096], ["N", 0.2194, 0.4031, 0.7245], ["O", 0.0436, 0.8691, 0.8042], ["N", 0.3299, 0.1514, 0.6113], ["Al", 0.4888, 0.6539, 0.9493], ["Ga", 0.8957, 0.4772, 0.7964], ["Ga", 0.2005, 0.2053, 0.7318], ["O", 0.3342, 0.6531, 0.9655], ["O", 0.2811, 0.0028, 0.7194], ["O", 0.7214, 0.7068, 0.7843], ["Ga", 0.2775, 0.5768, 0.7971], ["O", 0.7781, 0.0871, 0.8558], ["Ga", 0.026, 0.3515, 0.7325], ["O", 0.3556, 0.1802, 0.9653], ["Ga", 0.6474, 0.8578, 0.6826], ["N", 0.9931, 0.0146, 0.9614], ["O", 0.0113, 0.6862, 0.7124], ["Ga", 0.992, 0.5592, 0.6856], ["O", 0.6344, 0.8047, 0.9646], ["O", 0.5339, 0.0892, 0.7514], ["O", 0.8706, 0.4998, 0.6547], ["O", 0.9158, 0.4021, 0.8639], ["O", 0.0716, 0.7723, 0.8647], ["O", 0.4923, 0.1278, 0.6649], ["N", 0.5839, 0.2461, 0.8526], ["Ga", 0.4957, 0.8374, 0.6225], ["Ga", 0.7175, 0.2764, 0.746], ["Ga", 0.0314, 0.5914, 0.8479], ["N", 0.8119, 0.6662, 0.6127], ["Ga", 0.9938, 0.8545, 0.947], ["O", 0.0309, 0.3303, 0.919], ["Ga", 0.485, 0.4966, 0.8941], ["O", 0.3572, 0.9333, 0.8223], ["O", 0.8575, 0.1919, 0.6077], ["O", 0.3044, 0.5105, 0.6629], ["Ga", 0.6663, 0.525, 0.7681], ["Ga", 0.4967, 0.1679, 0.6272], ["O", 0.9487, 0.0814, 0.8076], ["N", 0.1734, 0.3347, 0.9645], ["Ga", 0.1107, 0.067, 0.7992], ["O", 0.9575, 0.3889, 0.7013], ["Al", 0.4975, 0.3374, 0.9501], ["Ga", 0.5468, 0.3986, 0.7011], ["Ga", 0.352, 0.3216, 0.7958], ["Ga", 0.0069, 0.0072, 0.6829], ["Ga", 0.7101, 0.5111, 0.6377], ["Ga", 0.7651, 0.2419, 0.8466], ["N", 0.5392, 0.5203, 0.8574], ["O", 0.3086, 0.0645, 0.8768], ["O", 0.5063, 0.0052, 0.6081], ["O", 0.9449, 0.5542, 0.9122], ["O", 0.2831, 0.7945, 0.9161], ["Ga", 0.8457, 0.3501, 0.6295], ["Ga", 0.8248, 0.8308, 0.6278], ["Ga", 0.6352, 0.4407, 0.8372], ["Ga", 0.2237, 0.3441, 0.6841], ["O", 0.5471, 0.4138, 0.7996]]}, "structure_after_r2scan": {"lattice_angstrom": [[9.228, 5.328, 0.0], [-9.228, 5.328, 0.0], [0.0, 0.0, 47.691]], "sites_fractional": [["Si", 0.0004, 0.4991, 0.5737], ["Si", 0.1641, 0.8313, 0.5748], ["Si", 0.9969, 0.0014, 0.5757], ["Si", 0.1657, 0.3329, 0.5746], ["Si", 0.3285, 0.664, 0.5736], ["Si", 0.3309, 0.1648, 0.5761], ["Si", 0.4979, 0.5005, 0.5753], ["Si", 0.6653, 0.833, 0.5731], ["Si", 0.4994, 0.001, 0.5731], ["Si", 0.666, 0.3342, 0.5761], ["Si", 0.8287, 0.6645, 0.5771], ["Si", 0.8364, 0.1688, 0.5736], ["C", 0.1643, 0.6663, 0.561], ["C", 0.3313, 0.9984, 0.5615], ["C", 0.1651, 0.1657, 0.5621], ["C", 0.3322, 0.4998, 0.5611], ["C", 0.4976, 0.8325, 0.5613], ["C", 0.4991, 0.3331, 0.5627], ["C", 0.6652, 0.666, 0.5616], ["C", 0.8318, 0.0002, 0.5612], ["C", 0.6672, 0.1683, 0.5618], ["C", 0.8324, 0.4999, 0.5627], ["C", 0.9972, 0.8327, 0.5629], ["C", 0.0007, 0.3344, 0.5606], ["Si", 0.1661, 0.6665, 0.5215], ["Si", 0.3325, 0.9997, 0.5219], ["Si", 0.1665, 0.1662, 0.5223], ["Si", 0.3332, 0.4998, 0.5217], ["Si", 0.4994, 0.8329, 0.5215], ["Si", 0.4998, 0.3332, 0.5225], ["Si", 0.6665, 0.6663, 0.522], ["Si", 0.8335, 0.0001, 0.5217], ["Si", 0.6668, 0.1675, 0.5219], ["Si", 0.8327, 0.5001, 0.5224], ["Si", 0.9992, 0.8331, 0.5226], ["Si", 0.0004, 0.3336, 0.5215], ["C", 0.1667, 0.5, 0.5087], ["C", 0.3333, 0.8333, 0.5087], ["C", 0.1667, 1.0, 0.5087], ["C", 0.3333, 0.3333, 0.5087], ["C", 0.5, 0.6667, 0.5087], ["C", 0.5, 0.1667, 0.5087], ["C", 0.6667, 0.5, 0.5087], ["C", 0.8333, 0.8333, 0.5087], ["C", 0.6667, 1.0, 0.5087], ["C", 0.8333, 0.3333, 0.5087], ["C", 0.0, 0.6667, 0.5087], ["C", 0.0, 0.1667, 0.5087], ["Si", 0.1667, 0.5, 0.469], ["Si", 0.3333, 0.8333, 0.469], ["Si", 0.1667, 1.0, 0.469], ["Si", 0.3333, 0.3333, 0.469], ["Si", 0.5, 0.6667, 0.469], ["Si", 0.5, 0.1667, 0.469], ["Si", 0.6667, 0.5, 0.469], ["Si", 0.8333, 0.8333, 0.469], ["Si", 0.6667, 1.0, 0.469], ["Si", 0.8333, 0.3333, 0.469], ["Si", 0.0, 0.6667, 0.469], ["Si", 0.0, 0.1667, 0.469], ["C", 0.1667, 0.6667, 0.4558], ["C", 0.3333, 0.0, 0.4558], ["C", 0.1667, 0.1667, 0.4558], ["C", 0.3333, 0.5, 0.4558], ["C", 0.5, 0.8333, 0.4558], ["C", 0.5, 0.3333, 0.4558], ["C", 0.6667, 0.6667, 0.4558], ["C", 0.8333, 0.0, 0.4558], ["C", 0.6667, 0.1667, 0.4558], ["C", 0.8333, 0.5, 0.4558], ["C", 0.0, 0.8333, 0.4558], ["C", 0.0, 0.3333, 0.4558], ["Si", 0.1667, 0.6667, 0.4162], ["Si", 0.3333, 0.0, 0.4162], ["Si", 0.1667, 0.1667, 0.4162], ["Si", 0.3333, 0.5, 0.4162], ["Si", 0.5, 0.8333, 0.4162], ["Si", 0.5, 0.3333, 0.4162], ["Si", 0.6667, 0.6667, 0.4162], ["Si", 0.8333, 0.0, 0.4162], ["Si", 0.6667, 0.1667, 0.4162], ["Si", 0.8333, 0.5, 0.4162], ["Si", 0.0, 0.8333, 0.4162], ["Si", 0.0, 0.3333, 0.4162], ["C", 1.0, 0.5, 0.4031], ["C", 0.1667, 0.8333, 0.4031], ["C", 0.0, 0.0, 0.4031], ["C", 0.1667, 0.3333, 0.4031], ["C", 0.3333, 0.6667, 0.4031], ["C", 0.3333, 0.1667, 0.4031], ["C", 0.5, 0.5, 0.4031], ["C", 0.6667, 0.8333, 0.4031], ["C", 0.5, 1.0, 0.4031], ["C", 0.6667, 0.3333, 0.4031], ["C", 0.8333, 0.6667, 0.4031], ["C", 0.8333, 0.1667, 0.4031], ["Si", 1.0, 0.5, 0.3634], ["Si", 0.1667, 0.8333, 0.3634], ["Si", 0.0, 0.0, 0.3634], ["Si", 0.1667, 0.3333, 0.3634], ["Si", 0.3333, 0.6667, 0.3634], ["Si", 0.3333, 0.1667, 0.3634], ["Si", 0.5, 0.5, 0.3634], ["Si", 0.6667, 0.8333, 0.3634], ["Si", 0.5, 1.0, 0.3634], ["Si", 0.6667, 0.3333, 0.3634], ["Si", 0.8333, 0.6667, 0.3634], ["Si", 0.8333, 0.1667, 0.3634], ["C", 0.1667, 0.6667, 0.3502], ["C", 0.3333, 0.0, 0.3502], ["C", 0.1667, 0.1667, 0.3502], ["C", 0.3333, 0.5, 0.3502], ["C", 0.5, 0.8333, 0.3502], ["C", 0.5, 0.3333, 0.3502], ["C", 0.6667, 0.6667, 0.3502], ["C", 0.8333, 0.0, 0.3502], ["C", 0.6667, 0.1667, 0.3502], ["C", 0.8333, 0.5, 0.3502], ["C", 0.0, 0.8333, 0.3502], ["C", 0.0, 0.3333, 0.3502], ["H", 0.1667, 0.6667, 0.3278], ["H", 0.3333, 0.0, 0.3278], ["H", 0.1667, 0.1667, 0.3278], ["H", 0.3333, 0.5, 0.3278], ["H", 0.5, 0.8333, 0.3278], ["H", 0.5, 0.3333, 0.3278], ["H", 0.6667, 0.6667, 0.3278], ["H", 0.8333, 0.0, 0.3278], ["H", 0.6667, 0.1667, 0.3278], ["H", 0.8333, 0.5, 0.3278], ["H", 0.0, 0.8333, 0.3278], ["H", 0.0, 0.3333, 0.3278], ["Si", 0.0025, 0.5007, 0.0003], ["Si", 0.1698, 0.8373, 0.0002], ["Si", 0.9993, 0.0042, 0.9979], ["Si", 0.1688, 0.3319, 0.0003], ["Si", 0.3332, 0.665, 0.0009], ["Si", 0.3343, 0.1671, 0.9998], ["Si", 0.5014, 0.4999, 0.0012], ["Si", 0.6629, 0.8293, 0.9985], ["Si", 0.502, 0.9995, 0.0016], ["Si", 0.6694, 0.3359, 0.9995], ["Si", 0.8368, 0.6701, 0.9979], ["Si", 0.8304, 0.167, 0.9994], ["C", 0.1692, 0.6695, 0.0131], ["C", 0.3357, 0.0014, 0.0133], ["C", 0.1673, 0.1652, 0.013], ["C", 0.3351, 0.5001, 0.0137], ["C", 0.4997, 0.8321, 0.0134], ["C", 0.5017, 0.334, 0.0131], ["C", 0.6688, 0.667, 0.0127], ["C", 0.8303, 0.9994, 0.0117], ["C", 0.6671, 0.1686, 0.0131], ["C", 0.8345, 0.5021, 0.0127], ["C", 0.0016, 0.8371, 0.012], ["C", 0.9995, 0.3315, 0.0133], ["Si", 0.1673, 0.6674, 0.0527], ["Si", 0.3333, 0.0002, 0.0529], ["Si", 0.1664, 0.1659, 0.0525], ["Si", 0.3336, 0.4998, 0.053], ["Si", 0.4999, 0.8327, 0.0529], ["Si", 0.5004, 0.3336, 0.0528], ["Si", 0.6674, 0.6669, 0.0524], ["Si", 0.8327, 0.9998, 0.052], ["Si", 0.6673, 0.1675, 0.0528], ["Si", 0.8332, 0.5004, 0.0523], ["Si", 0.0001, 0.8342, 0.0521], ["Si", 0.9994, 0.3323, 0.0526], ["C", 0.1667, 0.5, 0.0659], ["C", 0.3333, 0.8333, 0.0659], ["C", 0.1667, 1.0, 0.0659], ["C", 0.3333, 0.3333, 0.0659], ["C", 0.5, 0.6667, 0.0659], ["C", 0.5, 0.1667, 0.0659], ["C", 0.6667, 0.5, 0.0659], ["C", 0.8333, 0.8333, 0.0659], ["C", 0.6667, 1.0, 0.0659], ["C", 0.8333, 0.3333, 0.0659], ["C", 0.0, 0.6667, 0.0659], ["C", 0.0, 0.1667, 0.0659], ["Si", 0.1667, 0.5, 0.1056], ["Si", 0.3333, 0.8333, 0.1056], ["Si", 0.1667, 1.0, 0.1056], ["Si", 0.3333, 0.3333, 0.1056], ["Si", 0.5, 0.6667, 0.1056], ["Si", 0.5, 0.1667, 0.1056], ["Si", 0.6667, 0.5, 0.1056], ["Si", 0.8333, 0.8333, 0.1056], ["Si", 0.6667, 1.0, 0.1056], ["Si", 0.8333, 0.3333, 0.1056], ["Si", 0.0, 0.6667, 0.1056], ["Si", 0.0, 0.1667, 0.1056], ["C", 0.1667, 0.6667, 0.1188], ["C", 0.3333, 0.0, 0.1188], ["C", 0.1667, 0.1667, 0.1188], ["C", 0.3333, 0.5, 0.1188], ["C", 0.5, 0.8333, 0.1188], ["C", 0.5, 0.3333, 0.1188], ["C", 0.6667, 0.6667, 0.1188], ["C", 0.8333, 0.0, 0.1188], ["C", 0.6667, 0.1667, 0.1188], ["C", 0.8333, 0.5, 0.1188], ["C", 0.0, 0.8333, 0.1188], ["C", 0.0, 0.3333, 0.1188], ["Si", 0.1667, 0.6667, 0.1584], ["Si", 0.3333, 0.0, 0.1584], ["Si", 0.1667, 0.1667, 0.1584], ["Si", 0.3333, 0.5, 0.1584], ["Si", 0.5, 0.8333, 0.1584], ["Si", 0.5, 0.3333, 0.1584], ["Si", 0.6667, 0.6667, 0.1584], ["Si", 0.8333, 0.0, 0.1584], ["Si", 0.6667, 0.1667, 0.1584], ["Si", 0.8333, 0.5, 0.1584], ["Si", 0.0, 0.8333, 0.1584], ["Si", 0.0, 0.3333, 0.1584], ["C", 1.0, 0.5, 0.1715], ["C", 0.1667, 0.8333, 0.1715], ["C", 0.0, 0.0, 0.1715], ["C", 0.1667, 0.3333, 0.1715], ["C", 0.3333, 0.6667, 0.1715], ["C", 0.3333, 0.1667, 0.1715], ["C", 0.5, 0.5, 0.1715], ["C", 0.6667, 0.8333, 0.1715], ["C", 0.5, 1.0, 0.1715], ["C", 0.6667, 0.3333, 0.1715], ["C", 0.8333, 0.6667, 0.1715], ["C", 0.8333, 0.1667, 0.1715], ["Si", 1.0, 0.5, 0.2112], ["Si", 0.1667, 0.8333, 0.2112], ["Si", 0.0, 0.0, 0.2112], ["Si", 0.1667, 0.3333, 0.2112], ["Si", 0.3333, 0.6667, 0.2112], ["Si", 0.3333, 0.1667, 0.2112], ["Si", 0.5, 0.5, 0.2112], ["Si", 0.6667, 0.8333, 0.2112], ["Si", 0.5, 1.0, 0.2112], ["Si", 0.6667, 0.3333, 0.2112], ["Si", 0.8333, 0.6667, 0.2112], ["Si", 0.8333, 0.1667, 0.2112], ["C", 0.1667, 0.6667, 0.2244], ["C", 0.3333, 0.0, 0.2244], ["C", 0.1667, 0.1667, 0.2244], ["C", 0.3333, 0.5, 0.2244], ["C", 0.5, 0.8333, 0.2244], ["C", 0.5, 0.3333, 0.2244], ["C", 0.6667, 0.6667, 0.2244], ["C", 0.8333, 0.0, 0.2244], ["C", 0.6667, 0.1667, 0.2244], ["C", 0.8333, 0.5, 0.2244], ["C", 0.0, 0.8333, 0.2244], ["C", 0.0, 0.3333, 0.2244], ["H", 0.1667, 0.6667, 0.2468], ["H", 0.3333, 0.0, 0.2468], ["H", 0.1667, 0.1667, 0.2468], ["H", 0.3333, 0.5, 0.2468], ["H", 0.5, 0.8333, 0.2468], ["H", 0.5, 0.3333, 0.2468], ["H", 0.6667, 0.6667, 0.2468], ["H", 0.8333, 0.0, 0.2468], ["H", 0.6667, 0.1667, 0.2468], ["H", 0.8333, 0.5, 0.2468], ["H", 0.0, 0.8333, 0.2468], ["H", 0.0, 0.3333, 0.2468], ["O", 0.5012, 0.8085, 0.8629], ["O", 0.2413, 0.8456, 0.7643], ["N", 0.3399, 0.2519, 0.6985], ["N", 0.1139, 0.5925, 0.8081], ["Ga", 0.3859, 0.09, 0.8411], ["N", 0.793, 0.4406, 0.7636], ["Ga", 0.9133, 0.1119, 0.6399], ["N", 0.0078, 0.5055, 0.9651], ["O", 0.1718, 0.6, 0.8777], ["O", 0.4881, 0.8164, 0.66], ["Al", 0.5004, 0.8752, 0.8269], ["Ga", 0.4159, 0.5527, 0.7327], ["N", 0.2553, 0.1497, 0.7673], ["N", 0.6697, 0.3289, 0.6135], ["Ga", 0.8546, 0.5133, 0.9487], ["Ga", 0.3155, 0.0753, 0.6834], ["Ga", 0.6069, 0.7865, 0.7818], ["Ga", 0.5722, 0.6885, 0.8475], ["Ga", 0.3454, 0.9295, 0.9426], ["N", 0.3218, 0.6655, 0.6108], ["O", 0.8025, 0.1987, 0.6559], ["O", 0.4847, 0.0861, 0.9234], ["Al", 0.883, 0.0011, 0.8443], ["O", 0.5462, 0.479, 0.7365], ["N", 0.4379, 0.6063, 0.9129], ["Al", 0.1541, 0.663, 0.627], ["N", 0.6466, 0.9567, 0.8013], ["Ga", 0.8259, 0.034, 0.7301], ["O", 0.7327, 0.2489, 0.9106], ["O", 0.0729, 0.1915, 0.6638], ["Ga", 0.53, 0.2013, 0.8928], ["O", 0.4991, 0.4942, 0.9651], ["Al", 0.1032, 0.7048, 0.8996], ["O", 0.3404, 0.7687, 0.714], ["N", 0.1411, 0.9549, 0.6654], ["O", 0.0751, 0.8566, 0.9122], ["O", 0.6038, 0.4828, 0.6682], ["Ga", 0.3264, 0.493, 0.6251], ["O", 0.2779, 0.152, 0.8217], ["N", 0.85, 0.6756, 0.9618], ["N", 0.9856, 0.9993, 0.6123], ["Ga", 0.1821, 0.7926, 0.8011], ["Ga", 0.3499, 0.0469, 0.7558], ["O", 0.4503, 0.6873, 0.8169], ["O", 0.1609, 0.8174, 0.6099], ["Ga", 0.0037, 0.1799, 0.9478], ["O", 0.1696, 0.3414, 0.6087], ["O", 0.769, 0.8069, 0.8385], ["N", 0.8623, 0.1975, 0.7541], ["O", 0.5123, 0.0028, 0.9669], ["Al", 0.1184, 0.9397, 0.8778], ["Ga", 0.1854, 0.7922, 0.7255], ["Ga", 0.3615, 0.7, 0.8912], ["O", 0.8151, 0.1632, 0.9637], ["O", 0.4136, 0.6462, 0.7653], ["O", 0.0259, 0.0127, 0.8626], ["N", 0.6676, 0.3368, 0.962], ["Ga", 0.1562, 0.0073, 0.6284], ["Ga", 0.1431, 0.4719, 0.9489], ["O", 0.0118, 0.5031, 0.609], ["O", 0.1808, 0.8589, 0.9651], ["O", 0.2304, 0.3766, 0.796], ["O", 0.175, 0.6512, 0.6638], ["Ga", 0.6718, 0.1644, 0.6841], ["Ga", 0.5225, 0.9115, 0.7311], ["Al", 0.6577, 0.1674, 0.945], ["Ga", 0.8496, 0.7241, 0.8154], ["Al", 0.821, 0.1188, 0.7925], ["O", 0.4895, 0.5043, 0.6096], ["N", 0.839, 0.5488, 0.8267], ["O", 0.5009, 0.3452, 0.9128], ["Al", 0.9139, 0.3709, 0.9009], ["O", 0.661, 0.8388, 0.6082], ["N", 0.0057, 0.0577, 0.7197], ["N", 0.671, 0.0105, 0.7035], ["O", 0.6623, 0.8655, 0.7456], ["O", 0.6521, 0.287, 0.7098], ["Al", 0.3465, 0.6752, 0.6807], ["N", 0.8208, 0.9119, 0.6617], ["O", 0.4984, 0.67, 0.7005], ["O", 0.836, 0.2734, 0.8099], ["N", 0.2205, 0.3899, 0.7245], ["O", 0.0441, 0.8543, 0.8042], ["N", 0.329, 0.1481, 0.6119], ["Al", 0.4883, 0.6489, 0.9496], ["Ga", 0.8956, 0.4624, 0.7967], ["Ga", 0.2015, 0.1922, 0.7315], ["O", 0.3342, 0.6496, 0.9656], ["O", 0.2849, 0.9903, 0.7189], ["O", 0.7204, 0.691, 0.7846], ["Ga", 0.2776, 0.5619, 0.7973], ["O", 0.7837, 0.0763, 0.8564], ["Ga", 0.0266, 0.3363, 0.7323], ["O", 0.3547, 0.178, 0.9657], ["Ga", 0.6475, 0.8463, 0.6825], ["N", 0.9929, 0.0089, 0.9615], ["O", 0.0107, 0.6756, 0.7126], ["Ga", 0.9919, 0.5487, 0.6857], ["O", 0.6328, 0.8006, 0.9648], ["O", 0.5345, 0.0748, 0.7519], ["O", 0.8698, 0.4901, 0.6552], ["O", 0.9143, 0.3911, 0.8641], ["O", 0.0749, 0.7621, 0.8646], ["O", 0.4925, 0.1169, 0.6646], ["N", 0.5842, 0.2328, 0.8527], ["Ga", 0.4948, 0.8322, 0.6227], ["Ga", 0.7193, 0.2624, 0.7459], ["Ga", 0.0331, 0.5794, 0.8481], ["N", 0.813, 0.6602, 0.6131], ["Ga", 0.997, 0.8504, 0.9471], ["O", 0.0276, 0.3231, 0.9194], ["Ga", 0.4868, 0.488, 0.8942], ["O", 0.3566, 0.9178, 0.8223], ["O", 0.8569, 0.1865, 0.6079], ["O", 0.3067, 0.5017, 0.663], ["Ga", 0.6658, 0.5099, 0.7681], ["Ga", 0.4959, 0.1619, 0.6271], ["O", 0.9503, 0.0678, 0.8073], ["N", 0.1705, 0.3304, 0.9648], ["Ga", 0.1111, 0.0519, 0.7987], ["O", 0.9567, 0.3806, 0.7024], ["Al", 0.4963, 0.3325, 0.9504], ["Ga", 0.5469, 0.3851, 0.7011], ["Ga", 0.3521, 0.3065, 0.7954], ["Ga", 0.0071, 0.9974, 0.6828], ["Ga", 0.7108, 0.5034, 0.6377], ["Ga", 0.7661, 0.2284, 0.847], ["N", 0.5424, 0.5095, 0.8577], ["O", 0.3133, 0.0546, 0.8766], ["O", 0.5054, 0.9999, 0.6085], ["O", 0.9424, 0.545, 0.912], ["O", 0.2829, 0.7825, 0.9162], ["Ga", 0.8451, 0.3418, 0.6295], ["Ga", 0.8236, 0.8242, 0.6276], ["Ga", 0.6359, 0.4271, 0.8373], ["Ga", 0.2273, 0.3338, 0.6838], ["O", 0.5469, 0.3991, 0.7997]]}, "definitions": "The barrier for holes is the channel's valence edge less the insulator's, and that for electrons is the insulator's conduction edge less the channel's. By our own rule, the glass's valence edge passes over one filled level for every 20 anions, which in oxides usually puts it 0.2 to 0.7 eV under the highest, and with nitrogen can put it further. Its conduction edge passes over up to as many empty levels that are spread over fewer than ten atoms.", "run_times": ["r²SCAN and HSE06 on the channel's crystal (8 atoms): 8 s on 16 vCPUs (Intel Xeon).", "melt, quench and vibrations of the glass with PET-MAD, 6 runs (129 atoms): 1,604 to 1,886 s each on 4 vCPUs (Intel Xeon).", "r²SCAN relaxation of the glass in the DFT code, 6 runs (129 atoms): 150 to 509 s each on 16 vCPUs (Intel Xeon).", "levels of the glass in the DFT code, once with HSE06 and twice with dielectric-dependent PBE0, 6 runs (129 atoms): 658 to 970 s each on 16 vCPUs (Intel Xeon).", "melt and quench of the insulator on the channel with PET-MAD, 10 runs (305 atoms): 667 to 1,533 s each on 16 vCPUs (AMD EPYC, Intel Xeon).", "r²SCAN relaxation of the stack in the DFT code, 10 runs (401 atoms): 176 to 958 s each on 16 vCPUs (Intel Xeon)."]}